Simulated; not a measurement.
{"formula": "K2ThSeS2", "space_group": "C2/m", "property": "point defect", "of": {"defect": "Pr on Th's site"}, "method": {"name": "r²SCAN+rVV10 supercell at one k-point, searched from several starting structures in PBEsol, corrected for its size, and set against HSE06's band edges, with the 4f electrons of Pr held in the core, as many as Pr³⁺ has", "program": "VASP 6.6.1, with our DFT code for the band edges and the permittivity, and pydefect 0.10.1 for the correction", "known_error": "This sort of defect wasn't checked systematically, but donors' levels deeper than 0.1 eV were 0.4 eV from measured ones on average, and anion vacancies' 0.6 eV; any level at which the 4f shell of Pr gains or loses an electron is missing, and so is any charge that needs one, and localised holes were up to 0.8 eV too deep; formation energies were 0.5 eV off for Schottky and Frenkel pairs, nearly all in halides, and a like calculation of neutral oxygen vacancies was 0.8 eV off."}, "notes": ["Charges from +3 to −1 were calculated, in a supercell of 48 atoms whose images lie 11.7 Å apart. There, at one mean-value k-point, away from Γ, VASP relaxed 14 defect structures with PBEsol, and then, with r²SCAN+rVV10, the best at each charge that the defect held. A relaxation stops, often at its first step in the second functional, once it is predicted to gain under 4 meV more in the first or 8 meV in the second, and that gain is counted. One that runs out of steps may have up to 50 meV left. The size correction (after Kumagai and Oba) uses a static permittivity of 7.9 to 12.6 by axis.", "The remaining notes are on the crystal's structure and ground state.", "The gap in r²SCAN+rVV10 is typically 20 to 30% too narrow, by our tests."], "caution": "Some of these results are doubtful; see the notes after them.", "values": {"host_band_gap_eV": 3.66, "stable_charges": [1, 0, -1], "transition_levels": [{"charges": "+1/0", "above_valence_band_eV": null, "below_conduction_band_eV": null}, {"charges": "0/-1", "above_valence_band_eV": 0.9, "below_conduction_band_eV": 2.76, "kind": "hole localised at the defect"}], "formation_energy_with_fermi_level_at_valence_band_top_eV": {"+1": 0.65, "0": 0.99, "-1": 1.9}, "formation_energy_with_fermi_level_in_mid_gap_eV": 0.06, "growth_for_these_energies": {"favours_the_defect": "most", "chemical_potentials_from_elements_at_0_K_eV": {"Pr": -5.37, "Th": -6.15}, "in_equilibrium_with": ["the phases into which the crystal would decompose, in its place", "solid K₂ThSe₃ from Alexandria", "solid K₂Se₂ from the Materials Project", "solid KPrSe₂ (structure by analogy)"]}, "unpaired_electrons_outside_4f_shells": {"+1": 0, "0": 1, "-1": 0}, "capture_of_a_carrier": {"charge_before": 0, "captures": "electron", "zero_phonon_line_eV": 2.76, "relaxation_energy_eV": 0.86, "mean_phonon_energy_meV": 17, "huang_rhys_factor": 50.2, "classical_barrier_to_nonradiative_capture_eV": 1.04, "emission_peak_if_radiative_eV": 1.9, "emission_width_at_300_K_eV": 0.51}}, "structure": {"cell": {"a": 7.461, "b": 12.997, "c": 7.827, "beta": 109.2}, "sites": [["K", "2a", 0, 0, 0], ["K", "2d", 0, 0.5, 0.5], ["K", "4g", 0, 0.3378, 0], ["Th", "4h", 0, 0.1721, 0.5], ["Se", "4i", 0.2124, 0, 0.7196], ["S", "8j", 0.2424, 0.1845, 0.291]], "relaxed_in": "r²SCAN+rVV10", "starting_structure": "a calculated one, made by putting other elements into a structure from the Materials Project or the Crystallography Open Database and relaxing it with the learned potential PET-OMat"}, "ground_state": {"method": "r²SCAN+rVV10", "program": "our DFT code", "energy_above_hull_meV_per_atom": 6, "magnetic_order": "none"}, "notes_on_the_results": {"notes": ["Aligned by the mean electrostatic potential, HSE06's valence-band top lies 0.32 eV below r²SCAN+rVV10's, and its conduction-band bottom 0.20 eV above r²SCAN+rVV10's, whose gap is 3.15 eV with the supercell's settings. These values leave out spin–orbit coupling, which narrows the ground state's gap by 0.06 eV. Unless it is said below, a deep level stays put while those edges move, so its depth changes by that edge's shift.", "The level (+1/0) isn't settled, since if the localised hole comes out too deep, it comes out too near the valence band. The crossing (+1/−1) doesn't depend on that, and lies 0.62 eV above the valence-band top. At the level (0/−1) the hole is localised on a pair of Se that were 3.89 Å apart. Its energy is taken from the orbital that it empties, in the distorted cell with that orbital filled, since r²SCAN would spread it out, and moves with the valence-band top from r²SCAN to HSE06.", "At a charge of −1, it has 4 S at 2.86 to 2.90 Å and 2 Se at 3.01 Å, where Th had 4 S at 2.79 to 2.81 Å and 2 Se at 2.95 Å. At a charge of +1, it has 4 S at 2.73 to 2.89 Å and 2 Se at 2.83 to 2.97 Å, where Th had 4 S at 2.79 to 2.81 Å and 2 Se at 2.95 Å, and lies 0.5 Å off the site, and 2 S atoms have moved 0.7 to 0.8 Å off their sites, and two S have formed a bond of 2.14 Å. At a charge of 0 the defect has the localised hole. It is shared by two Se, which close from 3.89 to 3.34 Å and hold 38% of its orbital each.", "These energies put the crystal 6 meV per atom above its competing phases of other formulas, which is within the functional's error, so it is taken as level with them, which narrows the chemical potentials' range or fixes them.", "At a charge of 0 the defect can capture an electron from the conduction-band bottom, which frees 2.76 eV. The atoms then move, by 6.2 amu^½ Å in mass-weighted distance, and give 0.86 eV to phonons, so the emission peaks at 1.90 eV. Of that relaxation, 0.21 eV is the correction for the cell's size, mostly for the ions' polarisation beyond it. The motion and its forces are only those within the cell. By the forces that set off that motion, the phonons' mean energy is 17 meV, and so the Huang–Rhys factor is 50. That makes the band 0.29 eV wide at half its height in the cold, and 0.51 eV at 300 K. The two states' parabolas cross 1.0 eV up, which is the classical barrier to capture without light. Any error in HSE06's gap passes into these energies. Stiff modes rule the phonons' mean energy, so the Huang–Rhys factor is a lower bound. This isn't the light of a transition within Pr's own d or f shells, which wasn't calculated. In our tests in GaN, this method's emission peaks were 0.15 to 0.9 eV too low.", "The 4f electrons of Pr are held in the core, so any band edge, level or trapping that they would bring is left out. Much of the conduction-band bottom lies on Th, whose 5f levels r²SCAN+rVV10 misplaces, so the defect's levels are less sure than usual.", "By this method a hole also traps itself in the perfect crystal, by 0.43 eV, so no more than the rest of its depth binds it to the defect.", "These numbers aren't settled, and are only for information. Counted from the valence-band top, the runs put the level (+1/0) at 0.34 eV.", "With the Fermi level less than 1.77 eV below the conduction-band bottom its energy is below zero, so it would form until it had pushed the Fermi level back.", "The charge 0 is stable by only 0.28 eV, which is within this method's error, so it may not be stable at all. This Pr has no valence electron left to give once the defect's charge is −1, so at +1 the further holes are on the host's atoms. Only the nearest neighbours are listed, so longer bonds may be left out. HSE06 often makes so wide a gap too narrow, by a few tenths of an eV or, in the widest, by over 2 eV, so levels may lie further from one edge or both than is given, and one just inside the true gap may be missed. The edges' error also passes into the formation energies of charged states, and of those with a shallow or localised carrier."]}, "run_times": {"this_property": ["Our DFT code, r²SCAN single point, 2 runs (12 atoms): 9 s (3×3×3 k-mesh) and 28 s (108 k-points) on 4 vCPUs (Intel Xeon).", "Our DFT code, r²SCAN single point with band energies (12 atoms, 3×3×3 k-mesh, bands at 69 k-points): 14 s on 16 vCPUs (Intel Xeon).", "Our DFT code, r²SCAN single point with band energies, 2 runs (12 atoms): 16 s (3×3×3 k-mesh, bands at 10 k-points) and 23 s (4×4×4 k-mesh, bands at 4 k-points) on 4 vCPUs (Intel Xeon).", "Our DFT code, HSE06 single point with band energies (12 atoms, 20 k-points, bands at 1 k-point): 59 s on 16 vCPUs (Intel Xeon).", "Our DFT code, r²SCAN DFPT Γ-point phonons, permittivity and Born charges with their ground state (12 atoms, 3×3×3 k-mesh, further k-points of its own for the field's response): 19 s on 16 vCPUs (AMD EPYC).", "pydefect, finite-size charge corrections, 21 runs: 2 to 4 s each on 4 vCPUs, summing to 55 s.", "Its runs, timed or not, include those on the perfect crystal, and any on an element, but not those behind its hull of competing phases."]}}